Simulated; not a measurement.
{"material": "amorphous Si₀.₇B₀.₃O₁.₈₅ on GaN", "family": "amorphous insulators on GaN and silicon carbide", "design": {"channel": "GaN", "host": "Si", "guest": "B", "share": 0.3, "nitrogen": 0}, "what": "one cell of amorphous Si₀.₇B₀.₃O₁.₈₅", "formula": "B12O74Si28", "method": "Quenched from the melt with the learned potential PET-MAD, which also gave the vibrations, and relaxed with its cell in r²SCAN (our DFT code). The gap with vibrations is from one snapshot, so its difference from the gap at rest is noisy. A gap is at Γ. It passes over one filled level for every 20 anions, and up to as many empty ones that are spread over fewer than ten atoms. The optical permittivity is from r²SCAN in VASP.", "check_against_measurements": {"summary": "Barriers for holes were compared with 18 photoemission values from three groups, mostly of simple oxides on GaN. A change of insulator within one group's values was 0.63 eV off, against 1.03 eV for predicting no change, but among the metal oxides alone it was hardly better than predicting no change. Barriers for electrons failed the same check (1.6 eV off, no better than no change), and oxynitrides, the interface's own dipole and the other properties are unchecked.", "properties": {"barrier for holes": {"bar": "missed, with an error in a change of 0.63 eV, where 0.5 was allowed and predicting no change gives 1.03", "least_change_taken_as_resolved": "0.65 eV"}}, "failed": {"barrier for electrons": "an error in a change of 1.63 eV, against a bar of 0.50 and 1.60 for predicting no change"}}, "known_limit": "Against 12 measured cases on GaN and SiC, ten of this method's conduction edges were within about 0.8 eV, as often high as low. MgO's was about 3 eV too low, and that of an oxide of Al and Ti 1.5 eV too high. So a change in the barrier for electrons between insulators was no better than predicting none.", "caveats": ["By our own rule, a cell is partly crystallised if its cations' strongest Bragg peak is over half a perfect crystal's. Glassy ones have 0.15 to 0.4 of it, and some lie between.", "The hybrid's gaps of these glasses can miss those of real films by about 2 eV either way. Silica's is 9.9 eV against a measured 8.9 (Afanas'ev and Stesmans, 2000), and MgO's barriers on GaN are 2.3 eV for holes and 0.1 for electrons, against a measured 1.2 and 2.8 (Supardan and colleagues, 2019)."], "quench_ps": 13.8, "partly_crystallised": false, "density_g_cm3": 2.163, "optical_permittivity_zz": 2.125, "gap_ev": {"r2scan": 6.421, "hse06": 7.564, "dielectric_dependent_pbe0": 10.636, "dielectric_dependent_pbe0_with_vibrations": 10.345}, "cations": {"B": {"anions_around": 2.917, "median_bond_angstrom": 1.365}, "Si": {"anions_around": 4.0, "median_bond_angstrom": 1.618}}, "largest_force_left_ev_angstrom": 0.049, "structure_from_learned_potential": {"lattice_angstrom": [[11.702, 0.0, 0.0], [0.0, 11.702, 0.0], [0.0, 0.0, 11.702]], "sites_fractional": [["O", 0.4002, 0.8584, 0.2323], ["B", 0.7512, 0.077, 0.3819], ["O", 0.2757, 0.1676, 0.8522], ["O", 0.6808, 0.1505, 0.8983], ["Si", 0.6028, 0.2595, 0.8672], ["O", 0.6785, 0.169, 0.3681], ["Si", 0.6497, 0.2846, 0.6038], ["O", 0.6338, 0.3619, 0.9531], ["Si", 0.123, 0.6781, 0.1102], ["O", 0.0933, 0.1037, 0.9183], ["O", 0.0555, 0.0464, 0.3014], ["Si", 0.5133, 0.5235, 0.2256], ["O", 0.0583, 0.373, 0.7641], ["Si", 0.409, 0.1268, 0.263], ["O", 0.6746, 0.8671, 0.6173], ["O", 0.4874, 0.0507, 0.1791], ["Si", 0.0429, 0.7141, 0.864], ["Si", 0.2653, 0.2624, 0.1253], ["O", 0.2839, 0.3708, 0.0425], ["Si", 0.8743, 0.5713, 0.5529], ["O", 0.0945, 0.8461, 0.5591], ["O", 0.3283, 0.5751, 0.9587], ["O", 0.2859, 0.0706, 0.2902], ["O", 0.7889, 0.2598, 0.5919], ["O", 0.1306, 0.4361, 0.368], ["Si", 0.6728, 0.854, 0.7539], ["O", 0.1058, 0.2054, 0.6554], ["O", 0.9631, 0.204, 0.7992], ["Si", 0.0303, 0.7568, 0.478], ["O", 0.7484, 0.9533, 0.8134], ["O", 0.5236, 0.5546, 0.9066], ["Si", 0.7752, 0.6875, 0.9106], ["O", 0.1989, 0.9959, 0.6916], ["O", 0.9016, 0.5146, 0.677], ["O", 0.5827, 0.177, 0.5475], ["O", 0.2376, 0.151, 0.0486], ["O", 0.4654, 0.2395, 0.8752], ["B", 0.3305, 0.7513, 0.7759], ["Si", 0.1786, 0.0155, 0.3582], ["O", 0.6146, 0.3972, 0.5335], ["O", 0.119, 0.5012, 0.5956], ["Si", 0.0814, 0.5202, 0.4626], ["Si", 0.5001, 0.4399, 0.4663], ["O", 0.1663, 0.5467, 0.1076], ["B", 0.9751, 0.1221, 0.3431], ["B", 0.0457, 0.2604, 0.7377], ["Si", 0.7634, 0.0417, 0.9185], ["O", 0.0017, 0.6873, 0.1732], ["O", 0.16, 0.2828, 0.2117], ["O", 0.2638, 0.7716, 0.6831], ["O", 0.8972, 0.0703, 0.9319], ["B", 0.4164, 0.5942, 0.8855], ["O", 0.4738, 0.149, 0.383], ["O", 0.7414, 0.5573, 0.9431], ["Si", 0.0391, 0.4974, 0.71], ["B", 0.5784, 0.1621, 0.4309], ["O", 0.9734, 0.812, 0.3647], ["O", 0.7231, 0.7638, 0.0134], ["O", 0.5198, 0.428, 0.3279], ["B", 0.3196, 0.2697, 0.5101], ["B", 0.2004, 0.1415, 0.9377], ["O", 0.7508, 0.5905, 0.4921], ["Si", 0.4755, 0.686, 0.4082], ["Si", 0.29, 0.7959, 0.2853], ["O", 0.7205, 0.729, 0.7899], ["O", 0.3845, 0.5256, 0.1741], ["O", 0.4333, 0.0428, 0.8677], ["O", 0.5407, 0.6441, 0.2909], ["O", 0.5439, 0.8646, 0.8016], ["O", 0.8924, 0.07, 0.5961], ["O", 0.3828, 0.2447, 0.1966], ["O", 0.2049, 0.8805, 0.3527], ["Si", 0.157, 0.8626, 0.6811], ["B", 0.392, 0.1507, 0.8648], ["O", 0.9105, 0.7061, 0.9003], ["O", 0.9452, 0.4955, 0.4616], ["O", 0.9321, 0.6988, 0.5588], ["O", 0.2206, 0.7463, 0.1786], ["O", 0.6008, 0.5066, 0.1197], ["Si", 0.9119, 0.7486, 0.2573], ["O", 0.3973, 0.3577, 0.5113], ["B", 0.8435, 0.1621, 0.5965], ["B", 0.7698, 0.6661, 0.402], ["O", 0.731, 0.9847, 0.0399], ["Si", 0.1331, 0.3002, 0.3454], ["O", 0.0714, 0.8244, 0.7844], ["Si", 0.6236, 0.4958, 0.9828], ["O", 0.1676, 0.0587, 0.4875], ["O", 0.7406, 0.7763, 0.4132], ["O", 0.8427, 0.8443, 0.1861], ["O", 0.4782, 0.8874, 0.0206], ["Si", 0.496, 0.9153, 0.1541], ["O", 0.3423, 0.707, 0.3771], ["O", 0.1101, 0.652, 0.4313], ["Si", 0.2929, 0.505, 0.0723], ["O", 0.8335, 0.6422, 0.3068], ["O", 0.5312, 0.8042, 0.4578], ["O", 0.0129, 0.2315, 0.3723], ["O", 0.3343, 0.8352, 0.8593], ["Si", 0.7322, 0.8641, 0.1072], ["O", 0.6262, 0.2986, 0.737], ["O", 0.6204, 0.8668, 0.1888], ["B", 0.985, 0.1254, 0.8816], ["O", 0.4792, 0.5751, 0.4935], ["O", 0.3147, 0.188, 0.5957], ["Si", 0.6579, 0.8606, 0.4813], ["O", 0.0768, 0.5962, 0.7981], ["O", 0.1146, 0.7267, 0.9812], ["O", 0.6947, 0.9824, 0.4264], ["Si", 0.197, 0.1106, 0.6111], ["O", 0.8633, 0.0858, 0.3513], ["O", 0.3938, 0.6538, 0.7871], ["Si", 0.4473, 0.9084, 0.8886], ["O", 0.2405, 0.2621, 0.4237]]}, "structure_after_r2scan": {"lattice_angstrom": [[11.794, -0.372, 0.17], [-0.372, 11.834, 0.03], [0.17, 0.03, 11.566]], "sites_fractional": [["O", 0.3996, 0.8681, 0.2312], ["B", 0.759, 0.0705, 0.3887], ["O", 0.2924, 0.1155, 0.8606], ["O", 0.6963, 0.1579, 0.9011], ["Si", 0.6077, 0.2528, 0.8748], ["O", 0.6945, 0.1614, 0.3704], ["Si", 0.6352, 0.3138, 0.6061], ["O", 0.6254, 0.3575, 0.962], ["Si", 0.1208, 0.6765, 0.109], ["O", 0.1022, 0.0733, 0.9266], ["O", 0.0654, 0.0603, 0.3027], ["Si", 0.4925, 0.5259, 0.2331], ["O", 0.0674, 0.3621, 0.7039], ["Si", 0.4202, 0.1399, 0.2576], ["O", 0.6682, 0.8594, 0.6201], ["O", 0.4961, 0.0607, 0.1771], ["Si", 0.0429, 0.6927, 0.8629], ["Si", 0.2706, 0.265, 0.1239], ["O", 0.2778, 0.3758, 0.0413], ["Si", 0.8761, 0.5602, 0.5445], ["O", 0.1081, 0.829, 0.5502], ["O", 0.3329, 0.5862, 0.9803], ["O", 0.2987, 0.0814, 0.3003], ["O", 0.7727, 0.3295, 0.5699], ["O", 0.1409, 0.4389, 0.3671], ["Si", 0.6776, 0.8467, 0.7569], ["O", 0.1118, 0.1684, 0.6832], ["O", 0.0179, 0.2331, 0.851], ["Si", 0.0314, 0.7542, 0.4645], ["O", 0.7395, 0.9603, 0.8081], ["O", 0.5069, 0.5294, 0.8984], ["Si", 0.7765, 0.6859, 0.9121], ["O", 0.2125, 0.9728, 0.6878], ["O", 0.9042, 0.507, 0.67], ["O", 0.5874, 0.2017, 0.5406], ["O", 0.2371, 0.1524, 0.053], ["O", 0.4741, 0.2095, 0.8889], ["B", 0.3299, 0.7341, 0.7752], ["Si", 0.1824, 0.022, 0.3578], ["O", 0.5804, 0.4241, 0.559], ["O", 0.1187, 0.5347, 0.5823], ["Si", 0.0824, 0.5281, 0.4476], ["Si", 0.4758, 0.4548, 0.4791], ["O", 0.1541, 0.545, 0.1156], ["B", 0.9806, 0.1245, 0.3479], ["B", 0.065, 0.2536, 0.7436], ["Si", 0.7702, 0.0474, 0.9109], ["O", 0.999, 0.7, 0.1669], ["O", 0.1722, 0.281, 0.2199], ["O", 0.2675, 0.7536, 0.6805], ["O", 0.905, 0.0709, 0.9067], ["B", 0.4089, 0.5838, 0.8895], ["O", 0.4914, 0.1762, 0.3699], ["O", 0.7205, 0.5614, 0.9442], ["Si", 0.0404, 0.4929, 0.695], ["B", 0.5914, 0.1773, 0.4244], ["O", 0.9705, 0.8195, 0.362], ["O", 0.7292, 0.769, 0.0106], ["O", 0.5065, 0.4382, 0.3411], ["B", 0.3062, 0.2699, 0.5203], ["B", 0.2103, 0.1158, 0.9452], ["O", 0.7528, 0.5765, 0.4908], ["Si", 0.4573, 0.695, 0.4073], ["Si", 0.2844, 0.8038, 0.2801], ["O", 0.7416, 0.7337, 0.7872], ["O", 0.3606, 0.517, 0.196], ["O", 0.4588, 0.0205, 0.8262], ["O", 0.5204, 0.6509, 0.2887], ["O", 0.5531, 0.8286, 0.8173], ["O", 0.892, 0.1674, 0.6188], ["O", 0.3918, 0.2508, 0.1838], ["O", 0.1979, 0.8892, 0.3367], ["Si", 0.1655, 0.8411, 0.6749], ["B", 0.4087, 0.1164, 0.8594], ["O", 0.9123, 0.6846, 0.9079], ["O", 0.9479, 0.4891, 0.451], ["O", 0.933, 0.69, 0.5466], ["O", 0.223, 0.7462, 0.1715], ["O", 0.5728, 0.507, 0.1198], ["Si", 0.909, 0.7558, 0.2535], ["O", 0.3727, 0.3681, 0.5239], ["B", 0.8384, 0.2479, 0.5925], ["B", 0.7657, 0.6598, 0.4053], ["O", 0.744, 0.9897, 0.0368], ["Si", 0.1343, 0.3034, 0.3512], ["O", 0.0719, 0.7983, 0.7746], ["Si", 0.6046, 0.4894, 0.9831], ["O", 0.1648, 0.0479, 0.4926], ["O", 0.7254, 0.7619, 0.4214], ["O", 0.8386, 0.8484, 0.1876], ["O", 0.4715, 0.9051, 0.0167], ["Si", 0.4978, 0.9267, 0.1503], ["O", 0.3279, 0.7206, 0.3787], ["O", 0.1009, 0.6564, 0.3982], ["Si", 0.2807, 0.5062, 0.0845], ["O", 0.8295, 0.6472, 0.3057], ["O", 0.5217, 0.81, 0.4565], ["O", 0.0094, 0.2366, 0.3745], ["O", 0.3391, 0.8188, 0.857], ["Si", 0.7346, 0.8695, 0.1042], ["O", 0.6268, 0.2978, 0.7428], ["O", 0.617, 0.874, 0.1798], ["B", 0.0082, 0.1247, 0.8947], ["O", 0.4525, 0.5876, 0.4971], ["O", 0.3146, 0.1814, 0.5976], ["Si", 0.6524, 0.854, 0.4832], ["O", 0.0728, 0.5725, 0.8037], ["O", 0.1195, 0.7132, 0.9746], ["O", 0.6984, 0.9749, 0.4303], ["Si", 0.2017, 0.0921, 0.6183], ["O", 0.8728, 0.0752, 0.3626], ["O", 0.3834, 0.636, 0.7883], ["Si", 0.4543, 0.8942, 0.8804], ["O", 0.2241, 0.2587, 0.4396]]}, "run_times": ["r²SCAN and HSE06 on the channel's crystal in our DFT code (4 atoms): 11 s on 16 vCPUs (Intel Xeon).", "melt, quench and vibrations of the glass with PET-MAD, 6 runs (114 atoms): 1,410 to 1,624 s each on 4 vCPUs (Intel Xeon).", "r²SCAN relaxation of the glass in our DFT code, 6 runs (114 atoms): 111 to 487 s each on 16 vCPUs (AMD EPYC, Intel Xeon).", "levels of the glass in our DFT code, once with HSE06 and twice with dielectric-dependent PBE0, 6 runs (114 atoms): 190 to 343 s each on 16 vCPUs (AMD EPYC).", "melt and quench of the insulator on the channel with PET-MAD, 10 runs (308 atoms): 949 to 1,938 s each on 16 vCPUs (AMD EPYC, Intel Xeon).", "r²SCAN relaxation of the stack in our DFT code, 10 runs (398 atoms): 405 to 682 s each on 16 vCPUs (AMD EPYC, Intel Xeon)."]}